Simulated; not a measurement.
{"formula": "Nb3Pb", "space_group": "Pm-3n", "property": "relaxed structure and ground state", "method": {"name": "PBEsol", "program": "VASP 6.6.1", "in_general": "The crystal is relaxed with density functional theory in VASP, a plane-wave PAW code, using PBEsol, a GGA functional, with spin. DFT starts from a learned potential's guess (PET-MAD or PET-OMat) where that lies near the starting structure, and from the starting structure too where the guess goes far. A few collinear magnetic orders are tried wherever a moment survives, and the relaxation keeps the starting symmetry unless such an order lowers it. All this is at 0 K, for perfectly ordered crystals, without zero-point energy, spin–orbit coupling, a Hubbard U or long-range dispersion forces. VASP gives the energies, forces and stresses, and our own optimiser moves the atoms and the cell, with the stress corrected for the finite cutoff."}, "values": {"volume_Å3_per_atom": 18.68, "density_g_per_cm3": 10.8, "formation_energy_eV_per_atom": 0.07, "band_gap_eV": 0.0, "magnetic_order": "none"}, "structure": {"cell": {"a": 5.306}, "sites": [["Nb", "6c", 0.25, 0, 0.5], ["Pb", "2a", 0, 0, 0]], "relaxed_in": "PBEsol", "starting_structure": "a measured one from the Crystallography Open Database", "before_relaxation": {"space_group": "Pm-3n", "cell": {"a": 5.27}, "sites": [["Nb", "6c", 0.25, 0, 0.5], ["Pb", "2a", 0, 0, 0]]}}, "measured": ["Measured at an unlisted temperature: a = 5.270 Å (Monatshefte für Chemie 94, 473, 1963; COD 1523834). The relaxed volume is 2.1% larger."], "notes_on_the_results": {"notes": ["Relaxed Nb₃Pb: space group Pm-3n, 8 atoms in the primitive cell, 18.68 Å³ per atom, 10.80 g/cm³", "Neighbours: Nb has 10 Nb (2 at 2.65 and 8 at 3.25 Å) and 4 Pb at 2.97 Å. Pb has 12 Nb at 2.97 Å [icosahedron].", "Formation energy: 0.070 eV per atom, from bcc Nb (space group Im-3m) and fcc Pb (space group Fm-3m).", "Magnetism: no moments. No lower state came from starting with parallel or opposed spins.", "Band gap (PBEsol): none, so it is a metal. The density of states at the Fermi level, averaged over about 0.1 eV, is 1.74 per eV per atom."]}, "run_times": {"this_calculation": ["VASP, PBEsol single point, 6 runs (8 atoms): from 24 s (32 k-points, spin-polarised, light settings) to 1.8 min (256 k-points, spin-polarised, light settings) on 16 vCPUs, summing to 5.4 min.", "VASP, PBEsol single point, 3 runs (16 atoms, 128 k-points, spin-polarised, light settings): 2.1 to 3.0 min each on 32 vCPUs, summing to 7.5 min.", "The learned potential PET-OMat, finite-difference Hessian to precondition DFT's relaxation (8 atoms): 11 s on 4 vCPUs (AMD EPYC).", "VASP, PBEsol relaxation (8 atoms, 128 k-points, 3 steps): 63 s on 16 vCPUs (AMD EPYC).", "VASP, PBEsol single point with band energies (8 atoms, 500 k-points, bands at 48 k-points): 2.5 min on 16 vCPUs (AMD EPYC).", "Together these used 6.4 vCPU-hours."]}}